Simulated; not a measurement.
{"formula": "Sc4FeCu3", "space_group": "P4/mmm", "property": "plasma frequency and Fermi velocity", "method": {"name": "r²SCAN", "program": "The DFT code and BoltzTraP2 26.3.1", "known_error": "In our tests on 28 metals, its plasma frequencies missed the measured ones by 13% in the median and were mostly too high, most of all in the magnets Fe and FeSn, at 1.7 and 2.6 times the measured."}, "notes": ["BoltzTraP2 interpolated the bands from 578 irreducible k-points. The sums over the Fermi surface are at 300 K, without spin–orbit coupling. The plasma frequency is Drude's, unscreened. All electrons are taken to have one mean free path λ, which isn't calculated. Correlations that make electrons heavier are left out.", "These are the figures of the magnetic order that is given, and can change much with that order.", "The remaining notes are on the crystal's structure and ground state.", "r²SCAN puts the magnetic metals Cr, Fe and Co too low in energy beside many of their compounds, so one that has been made can seem unstable, most of all where that element is among its competing phases.", "r²SCAN can give a metal moments that are too large, or that the real one lacks, and can choose the wrong order."], "structure": {"cell": {"a": 3.218, "c": 13.007}, "sites": [["Sc", "2g", 0, 0, 0.121], ["Sc", "2g", 0, 0, 0.3752], ["Fe", "1c", 0.5, 0.5, 0], ["Cu", "1d", 0.5, 0.5, 0.5], ["Cu", "2h", 0.5, 0.5, 0.2498]], "relaxed_in": "r²SCAN", "starting_structure": "a calculated one from the Alexandria database"}, "values": {"plasma_frequency_eV": 4.03, "rms_fermi_velocity_1e5_m_per_s": 3.58, "resistivity_times_mean_free_path_1e-16_ohm_m2": 11.9, "lowest_plasma_frequency_eV": 1.86, "highest_plasma_frequency_eV": 4.76, "resistivity_times_mean_free_path_along_best_axis_1e-16_ohm_m2": 8.78, "resistivity_times_mean_free_path_along_worst_axis_1e-16_ohm_m2": 42.2}, "ground_state": {"method": "r²SCAN", "program": "dft", "energy_above_hull_meV_per_atom": 60, "magnetic_order": "antiferromagnetic"}, "notes_on_the_results": {"notes": ["The plasma frequency is 4.76 eV in the ab plane and 1.86 along c, with a root mean square of 4.03. On their own k-mesh, these sums have 0.82 states per eV and atom at the Fermi level.", "The resistivity times λ is 8.78 × 10⁻¹⁶ Ω m² in the ab plane and 42.2 along c, with a harmonic mean of 11.9."]}, "run_times": {"this_property": ["r²SCAN single point with band energies, 8 runs (16 atoms, 484 k-points, spin-polarised): from 33 s (bands at 49 k-points) to 1.8 min (bands at 320 k-points) on 16 vCPUs (AMD EPYC), summing to 9.4 min.", "BoltzTraP2, band interpolation and Boltzmann transport, 4 runs (16 atoms, 32 bands): from 10 s (102 irreducible k-points) to 17 s (578 irreducible k-points) on 4 vCPUs (Intel Xeon), summing to 52 s.", "Together these used 2.6 vCPU-hours."]}}